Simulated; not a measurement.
{"formula": "MnPd5Au2", "space_group": "I4/mmm", "property": "plasma frequency and Fermi velocity", "method": {"name": "r²SCAN", "program": "The DFT code and BoltzTraP2 26.3.1", "known_error": "In our tests on 28 metals, its plasma frequencies missed the measured ones by 13% in the median and were mostly too high, most of all in the magnets Fe and FeSn, at 1.7 and 2.6 times the measured."}, "notes": ["BoltzTraP2 interpolated the bands from 7212 irreducible k-points. The sums over the Fermi surface are at 300 K, without spin–orbit coupling. The plasma frequency is Drude's, unscreened. All electrons are taken to have one mean free path λ, which isn't calculated. Correlations that make electrons heavier are left out.", "These are the figures of the magnetic order that is given, and can change much with that order.", "The remaining notes are on the crystal's structure and ground state.", "r²SCAN can give a metal moments that are too large, or that the real one lacks, and can choose the wrong order."], "structure": {"cell": {"a": 5.639, "c": 7.819}, "sites": [["Mn", "2a", 0, 0, 0], ["Pd", "2b", 0, 0, 0.5], ["Pd", "8f", 0.25, 0.25, 0.25], ["Au", "4c", 0, 0.5, 0]], "relaxed_in": "r²SCAN", "starting_structure": "a calculated one from the Alexandria database"}, "values": {"plasma_frequency_eV": 5.11, "rms_fermi_velocity_1e5_m_per_s": 5.02, "resistivity_times_mean_free_path_1e-16_ohm_m2": 11.2, "lowest_plasma_frequency_eV": 4.73, "highest_plasma_frequency_eV": 5.29, "resistivity_times_mean_free_path_along_best_axis_1e-16_ohm_m2": 10.1, "resistivity_times_mean_free_path_along_worst_axis_1e-16_ohm_m2": 14.4}, "ground_state": {"method": "r²SCAN", "program": "dft", "energy_above_hull_meV_per_atom": 7, "magnetic_order": "antiferromagnetic"}, "notes_on_the_results": {"notes": ["The plasma frequency is 5.29 eV in the ab plane and 4.73 along c, with a root mean square of 5.11. On their own k-mesh, these sums have 0.62 states per eV and atom at the Fermi level.", "The resistivity times λ is 10.1 × 10⁻¹⁶ Ω m² in the ab plane and 14.4 along c, with a harmonic mean of 11.2.", "The remaining notes are on the crystal's structure and ground state.", "The crystal lies 7 meV per atom above another structure of this formula, one built by analogy with a form of Mg₂MnPd₅, in space group Pbam."]}, "run_times": {"this_property": ["r²SCAN single point with band energies, 55 runs (16 atoms, 500 k-points, spin-polarised): from 44 s (bands at 192 k-points) to 3.6 min (bands at 267 k-points) on 16 vCPUs, summing to 1.7 h.", "BoltzTraP2, band interpolation and Boltzmann transport, 5 runs (16 atoms, 34 bands): from 17 s (62 irreducible k-points) to 63 s (2,618 irreducible k-points) on 4 vCPUs, summing to 2.3 min.", "BoltzTraP2, band interpolation and Boltzmann transport (16 atoms, 34 bands, 7,212 irreducible k-points): 3.5 min on 32 vCPUs (AMD EPYC).", "Together these used 30 vCPU-hours."]}}